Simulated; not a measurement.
{"formula": "Cs2PrSmSe4", "space_group": "P2/m", "property": "Bader charges", "method": {"name": "r²SCAN+rVV10, with Bader's analysis of the density", "program": "our DFT code", "known_error": "In our tests on ten compounds of lanthanides with 4f in the core, our DFT code's charge on the lanthanide was 0.03 to 0.08 e higher than VASP's, and no other element's differed by more."}, "notes": ["A Bader charge is not an oxidation state: in a salt it's usually smaller, and in an alloy it also counts how the atoms share the space.", "Our own script averages the atoms' charges, and gives any maximum of the density on a bond between two like atoms of a non-metal or metalloid to those atoms.", "The remaining notes are on the crystal's structure and ground state.", "Pr and Sm are calculated as trivalent, with their 4f electrons held in the core, so those moments and levels are left out. Their PAW files are pslibrary's, regenerated with an added f projector that was set by agreement with VASP.", "Sm's empty 4f level may really lie below the conduction band, and narrow the gap.", "The gap in r²SCAN+rVV10 is usually too narrow, unless a real 4f level lies inside it."], "structure": {"cell": {"a": 7.513, "b": 4.339, "c": 8.71, "beta": 106.69}, "sites": [["Cs", "1a", 0, 0, 0], ["Cs", "1e", 0.5, 0.5, 0], ["Pr", "1f", 0, 0.5, 0.5], ["Sm", "1g", 0.5, 0, 0.5], ["Se", "2m", 0.2356, 0, 0.6929], ["Se", "2n", 0.2745, 0.5, 0.3091]], "relaxed_in": "r²SCAN+rVV10", "starting_structure": "a calculated one from the Alexandria database"}, "values": {"mean_charges_e": {"Cs": 0.77, "Pr": 1.9, "Sm": 1.89, "Se": -1.33}, "mean_basin_volumes_Å3": {"Cs": 38.0, "Pr": 20.9, "Sm": 19.1, "Se": 39.0}}, "ground_state": {"method": "r²SCAN+rVV10", "program": "our DFT code", "energy_above_hull_meV_per_atom": 3, "magnetic_order_without_4f_moments": "none"}, "run_times": {"this_property": ["Our DFT code, r²SCAN+rVV10 single point with Bader charges (8 atoms, 140 k-points): 35 s on 4 vCPUs (Intel Xeon)."]}}